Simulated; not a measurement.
{"material": "amorphous Y₀.₈Al₀.₂O₁.₅ on SiGe", "family": "amorphous insulators on silicon, germanium and other cubic channels", "design": {"channel": "SiGe", "host": "Y", "guest": "Al", "share": 0.2, "nitrogen": 0}, "what": "one periodic stack of amorphous Y₀.₈Al₀.₂O₁.₅ and SiGe(001), with two interfaces", "formula": "Al10Y40Ge44O91Si44", "method": "A stack is periodic, with two abrupt interfaces on SiGe(001), and has no native oxide, interlayer, hydrogen or fixed charge. The insulator has just enough extra anions to take the electrons of the faces' cut bonds. The channel is an unstrained, ordered cell of eight atoms, and not a random alloy. The insulator was melted and quenched between the faces by the learned potential PET-MAD, with every mass set to 25 u, under restraints that keep the channel whole, its back bonds free of anions, the anions apart and the film unpolarised. Then r²SCAN relaxed it for up to about eight steps at one k-point, with the channel's inner planes held, and lined up the two sides by the potentials at their atoms. The insulator's edges are medians over 6 cells of the glass alone, which PET-MAD quenched and r²SCAN relaxed. They are from PBE0 with 1/ε∞ of exact exchange, in one snapshot of PET-MAD's zero-point and 300 K vibrations. The channel's edges are HSE06's at r²SCAN's lattice, with the valence edge raised as spin–orbit coupling raises r²SCAN's. The code is our DFT code, but for the channel's lattice and spin–orbit shift and the glass's ε∞, which are VASP's.", "check_against_measurements": {"summary": "This method failed its check, against internal photoemission from one group on 12 channels and photoemission from seven groups on silicon. Between channels, a change in the insulator's conduction edge over the channel's valence edge was 0.68 eV off (root mean square), where 0.5 was allowed and predicting no change gives 0.70. A change of insulator was 0.69 eV off for electrons, against 0.64, and 0.87 for holes, against 0.92. Without silica, both were about twice as far off as predicting no change. Against internal photoemission, the conduction edges of insulators other than silica lay 0.5 eV too low on silicon, on average, and 0.5 eV too high on germanium. Barriers for holes were 0.7 eV too high on average, and Al₂O₃'s and HfO₂'s on silicon 0.9 to 2.3 eV too high. Nine of the alloy channels weren't compared, SiGe among them. The channel's gap, which the barrier for electrons subtracts, is unchecked, as are the density, the permittivity and the bonds.", "properties": {}}, "caveats": ["The potential feels no long-range field, and it sets where the ions near the interface end up, and so the interface's dipole. Melting eight pairs again in r²SCAN moved their mean barriers by up to 0.7 eV, and the standard errors leave that out.", "A stack has a gap if r²SCAN gives it over 0.3 eV at its one k-point. The others are averaged in, and the mean is unsound if they are the majority.", "By our own rule, a cell is partly crystallised if its cations' strongest Bragg peak is over half a perfect crystal's. Glassy ones have 0.15 to 0.4 of it, and some lie between.", "The hybrid's gaps of these glasses can miss those of real films by about 2 eV either way. Silica's is 9.9 eV against a measured 8.9 (Afanas'ev and Stesmans, 2000)."], "this_stack": {"electron_barrier_ev": 2.961, "hole_barrier_ev": 2.255, "r2scan_gap_at_one_k_point_ev": 0.89}, "mean_of_all_stacks": {"electron_barrier_ev": 2.325, "hole_barrier_ev": 2.889, "percent_with_a_gap": 80.0}, "partly_crystallised": false, "strongest_bragg_peak_of_the_cations": 0.248, "mean_atom_of_the_channel_faces": {"bonds_to_insulator_anions": 2.0, "bonds_to_insulator_cations": 0.0, "bonds_along_the_face": 0.0, "share_with_under_four_bonds": 0.062}, "largest_force_left_ev_angstrom": 1.674, "quench_ps": 13.8, "structure_from_learned_potential": {"lattice_angstrom": [[11.106, 0.0, 0.0], [0.0, 11.106, 0.0], [0.0, 0.0, 32.486]], "sites_fractional": [["Si", 0.0352, 0.0275, 0.4312], ["Ge", 0.2464, 0.2394, 0.4265], ["Si", 0.9673, 0.4802, 0.4336], ["Ge", 0.2567, 0.78, 0.4169], ["Si", 0.4787, 0.973, 0.4266], ["Ge", 0.7446, 0.2796, 0.4326], ["Si", 0.5109, 0.5434, 0.4302], ["Ge", 0.7361, 0.7351, 0.426], ["Si", 0.1138, 0.3792, 0.3897], ["Ge", 0.386, 0.1246, 0.3838], ["Si", 0.1131, 0.8932, 0.38], ["Ge", 0.3796, 0.6325, 0.3817], ["Si", 0.6115, 0.3899, 0.3873], ["Ge", 0.8786, 0.1336, 0.3923], ["Si", 0.6212, 0.8764, 0.3845], ["Ge", 0.8803, 0.62, 0.385], ["Si", 0.0014, 0.251, 0.3445], ["Ge", 0.2517, 0.007, 0.3401], ["Si", 0.001, 0.7498, 0.342], ["Ge", 0.2439, 0.4988, 0.3442], ["Si", 0.5058, 0.2547, 0.3428], ["Ge", 0.7522, 0.0062, 0.3453], ["Si", 0.5066, 0.7528, 0.3402], ["Ge", 0.7451, 0.5014, 0.3424], ["Si", 0.1223, 0.125, 0.2991], ["Ge", 0.3778, 0.375, 0.2991], ["Si", 0.1223, 0.625, 0.2991], ["Ge", 0.3778, 0.875, 0.2991], ["Si", 0.6223, 0.125, 0.2991], ["Ge", 0.8778, 0.375, 0.2991], ["Si", 0.6223, 0.625, 0.2991], ["Ge", 0.8778, 0.875, 0.2991], ["Si", 0.0027, 0.0, 0.2564], ["Ge", 0.2472, 0.25, 0.2564], ["Si", 0.0027, 0.5, 0.2564], ["Ge", 0.2472, 0.75, 0.2564], ["Si", 0.5027, 0.0, 0.2564], ["Ge", 0.7472, 0.25, 0.2564], ["Si", 0.5027, 0.5, 0.2564], ["Ge", 0.7472, 0.75, 0.2564], ["Si", 0.1223, 0.375, 0.2137], ["Ge", 0.3778, 0.125, 0.2137], ["Si", 0.1223, 0.875, 0.2137], ["Ge", 0.3778, 0.625, 0.2137], ["Si", 0.6223, 0.375, 0.2137], ["Ge", 0.8778, 0.125, 0.2137], ["Si", 0.6223, 0.875, 0.2137], ["Ge", 0.8778, 0.625, 0.2137], ["Si", 0.0027, 0.25, 0.1709], ["Ge", 0.2472, 0.0, 0.1709], ["Si", 0.0027, 0.75, 0.1709], ["Ge", 0.2472, 0.5, 0.1709], ["Si", 0.5027, 0.25, 0.1709], ["Ge", 0.7472, 0.0, 0.1709], ["Si", 0.5027, 0.75, 0.1709], ["Ge", 0.7472, 0.5, 0.1709], ["Si", 0.1223, 0.125, 0.1282], ["Ge", 0.3778, 0.375, 0.1282], ["Si", 0.1223, 0.625, 0.1282], ["Ge", 0.3778, 0.875, 0.1282], ["Si", 0.6223, 0.125, 0.1282], ["Ge", 0.8778, 0.375, 0.1282], ["Si", 0.6223, 0.625, 0.1282], ["Ge", 0.8778, 0.875, 0.1282], ["Si", 0.0077, 0.9954, 0.0839], ["Ge", 0.2437, 0.2535, 0.0852], ["Si", 0.011, 0.4931, 0.086], ["Ge", 0.2518, 0.741, 0.0829], ["Si", 0.5064, 0.9958, 0.0887], ["Ge", 0.7536, 0.2448, 0.085], ["Si", 0.5053, 0.4984, 0.0822], ["Ge", 0.7518, 0.7453, 0.0856], ["Si", 0.1096, 0.3608, 0.0393], ["Ge", 0.3717, 0.1127, 0.0501], ["Si", 0.1237, 0.8654, 0.0409], ["Ge", 0.3797, 0.616, 0.0344], ["Si", 0.6283, 0.3656, 0.0417], ["Ge", 0.89, 0.1251, 0.0401], ["Si", 0.6202, 0.8694, 0.0461], ["Ge", 0.8898, 0.6227, 0.0457], ["Si", 0.9461, 0.25, 0.9814], ["Ge", 0.2616, 0.9882, 0.0011], ["Si", 0.0138, 0.7257, 0.9972], ["Ge", 0.2216, 0.4979, 0.9912], ["Si", 0.505, 0.2197, 0.0078], ["Ge", 0.727, 0.0127, 0.0028], ["Si", 0.4892, 0.7773, 0.9984], ["Ge", 0.7814, 0.4817, 0.0029], ["Y", 0.0488, 0.2179, 0.599], ["Y", 0.0799, 0.4468, 0.769], ["O", 0.1342, 0.124, 0.7285], ["O", 0.758, 0.9654, 0.8195], ["Y", 0.157, 0.0484, 0.9194], ["Y", 0.4827, 0.346, 0.5079], ["O", 0.6148, 0.4979, 0.5389], ["O", 0.0257, 0.8767, 0.6249], ["O", 0.4407, 0.138, 0.806], ["Y", 0.4129, 0.6667, 0.7609], ["O", 0.664, 0.6304, 0.8678], ["O", 0.4314, 0.515, 0.471], ["O", 0.512, 0.5317, 0.7958], ["O", 0.748, 0.4797, 0.7014], ["O", 0.675, 0.263, 0.806], ["O", 0.0632, 0.752, 0.7214], ["Y", 0.4803, 0.5448, 0.8621], ["Y", 0.9445, 0.4571, 0.6657], ["Y", 0.7753, 0.3281, 0.7442], ["O", 0.2423, 0.5559, 0.5502], ["O", 0.1661, 0.0807, 0.5625], ["O", 0.0496, 0.5378, 0.6084], ["O", 0.9107, 0.1452, 0.7712], ["Y", 0.1746, 0.669, 0.9064], ["Y", 0.6119, 0.0998, 0.8403], ["O", 0.3661, 0.8842, 0.438], ["Y", 0.1374, 0.9302, 0.7419], ["Y", 0.516, 0.9831, 0.9312], ["O", 0.2161, 0.2034, 0.8856], ["O", 0.8057, 0.1628, 0.7024], ["O", 0.5433, 0.1597, 0.9021], ["O", 0.6574, 0.2292, 0.5632], ["O", 0.531, 0.0185, 0.4692], ["Y", 0.4244, 0.9863, 0.7566], ["Y", 0.0485, 0.5041, 0.5417], ["O", 0.5723, 0.7668, 0.9576], ["O", 0.9137, 0.3914, 0.9894], ["O", 0.3759, 0.3669, 0.8456], ["O", 0.5432, 0.4188, 0.9072], ["O", 0.9494, 0.9679, 0.7087], ["O", 0.4186, 0.2792, 0.9749], ["Y", 0.5538, 0.4512, 0.6778], ["Y", 0.8814, 0.556, 0.8442], ["Y", 0.4944, 0.2366, 0.6049], ["Y", 0.7472, 0.7133, 0.927], ["O", 0.4805, 0.8234, 0.7976], ["O", 0.3589, 0.8649, 0.6092], ["O", 0.8736, 0.4161, 0.7948], ["O", 0.1976, 0.7281, 0.4642], ["Al", 0.558, 0.1537, 0.7037], ["O", 0.7994, 0.764, 0.4754], ["O", 0.862, 0.3869, 0.4478], ["Al", 0.6905, 0.8971, 0.6123], ["Y", 0.6627, 0.7962, 0.8277], ["O", 0.7451, 0.5279, 0.9525], ["O", 0.0588, 0.553, 0.8763], ["Y", 0.8807, 0.2457, 0.8278], ["Y", 0.6247, 0.085, 0.5231], ["O", 0.4443, 0.1571, 0.5383], ["O", 0.2349, 0.4652, 0.9375], ["O", 0.572, 0.3026, 0.725], ["Y", 0.9685, 0.8929, 0.851], ["O", 0.8538, 0.2899, 0.625], ["O", 0.7942, 0.77, 0.7539], ["O", 0.397, 0.3499, 0.6558], ["O", 0.3172, 0.2636, 0.4746], ["O", 0.3916, 0.8836, 0.9859], ["Y", 0.7232, 0.6861, 0.697], ["Y", 0.9346, 0.7081, 0.6011], ["O", 0.9715, 0.3308, 0.5498], ["O", 0.5048, 0.7332, 0.5414], ["O", 0.3429, 0.686, 0.8736], ["O", 0.9264, 0.7615, 0.9601], ["Y", 0.2404, 0.1957, 0.8135], ["O", 0.2364, 0.5994, 0.758], ["O", 0.0676, 0.7583, 0.5463], ["Al", 0.4511, 0.8665, 0.5651], ["O", 0.3346, 0.8394, 0.7217], ["O", 0.966, 0.0329, 0.8991], ["O", 0.6088, 0.0362, 0.7372], ["O", 0.1614, 0.3246, 0.6359], ["O", 0.4013, 0.1201, 0.7039], ["O", 0.0598, 0.2281, 0.9519], ["O", 0.8673, 0.6438, 0.6574], ["Y", 0.2858, 0.0807, 0.5102], ["O", 0.3257, 0.892, 0.5304], ["O", 0.8512, 0.7548, 0.8689], ["Y", 0.4801, 0.3353, 0.7873], ["Y", 0.7113, 0.3347, 0.9142], ["Y", 0.1771, 0.8929, 0.5828], ["Al", 0.8299, 0.08, 0.9194], ["Y", 0.6983, 0.678, 0.5288], ["O", 0.0155, 0.5558, 0.4725], ["O", 0.34, 0.99, 0.9056], ["O", 0.2499, 0.9841, 0.7994], ["O", 0.1489, 0.114, 0.447], ["O", 0.1437, 0.8556, 0.8823], ["O", 0.9921, 0.9519, 0.4701], ["O", 0.5946, 0.11, 0.9897], ["O", 0.6156, 0.167, 0.6529], ["Y", 0.7998, 0.991, 0.7527], ["Y", 0.3431, 0.8753, 0.8517], ["O", 0.8583, 0.5747, 0.5507], ["O", 0.9731, 0.3223, 0.7196], ["O", 0.8795, 0.382, 0.8824], ["O", 0.9942, 0.8819, 0.7862], ["O", 0.6617, 0.2523, 0.4784], ["Y", 0.2601, 0.4966, 0.6198], ["Y", 0.3965, 0.287, 0.9072], ["O", 0.7681, 0.1611, 0.879], ["O", 0.5798, 0.9588, 0.5759], ["O", 0.7655, 0.7984, 0.5778], ["O", 0.1267, 0.6408, 0.979], ["Al", 0.9472, 0.9784, 0.655], ["Al", 0.9765, 0.1588, 0.7159], ["Y", 0.3346, 0.6715, 0.5113], ["O", 0.005, 0.1246, 0.6559], ["O", 0.7999, 0.009, 0.631], ["Al", 0.5273, 0.5002, 0.585], ["O", 0.279, 0.3229, 0.7613], ["O", 0.2587, 0.6471, 0.6655], ["O", 0.4574, 0.5917, 0.6208], ["O", 0.7443, 0.9699, 0.9482], ["Al", 0.1696, 0.6401, 0.7101], ["O", 0.5264, 0.6331, 0.7065], ["O", 0.8259, 0.2022, 0.9557], ["Y", 0.2559, 0.2564, 0.6972], ["Y", 0.7796, 0.3801, 0.5685], ["Y", 0.0057, 0.7627, 0.4855], ["O", 0.092, 0.5056, 0.7037], ["Al", 0.7773, 0.166, 0.6492], ["O", 0.6273, 0.8189, 0.6541], ["Al", 0.9548, 0.7444, 0.7613], ["Y", 0.0851, 0.3635, 0.894], ["O", 0.6259, 0.4151, 0.6163], ["O", 0.0778, 0.3082, 0.827], ["Y", 0.4239, 0.7572, 0.6613], ["O", 0.9846, 0.6211, 0.7919], ["O", 0.4192, 0.3915, 0.5689], ["O", 0.5594, 0.9076, 0.8718], ["O", 0.621, 0.6312, 0.4464]]}, "structure_after_r2scan": {"lattice_angstrom": [[11.106, 0.0, 0.0], [0.0, 11.106, 0.0], [0.0, 0.0, 32.486]], "sites_fractional": [["Si", 0.0358, 0.024, 0.4298], ["Ge", 0.2452, 0.2372, 0.4261], ["Si", 0.9675, 0.4791, 0.432], ["Ge", 0.2576, 0.7816, 0.4174], ["Si", 0.4794, 0.9729, 0.4254], ["Ge", 0.7456, 0.2797, 0.431], ["Si", 0.5116, 0.5399, 0.4289], ["Ge", 0.7351, 0.7329, 0.425], ["Si", 0.1143, 0.3766, 0.3896], ["Ge", 0.3859, 0.1259, 0.3837], ["Si", 0.1153, 0.8908, 0.3792], ["Ge", 0.3784, 0.6336, 0.382], ["Si", 0.6127, 0.3876, 0.3865], ["Ge", 0.8773, 0.1325, 0.3926], ["Si", 0.6207, 0.8735, 0.384], ["Ge", 0.8806, 0.6208, 0.3843], ["Si", 0.0004, 0.2494, 0.3442], ["Ge", 0.2526, 0.0066, 0.3398], ["Si", 0.001, 0.7501, 0.3413], ["Ge", 0.2439, 0.4981, 0.3439], ["Si", 0.5051, 0.2544, 0.342], ["Ge", 0.7522, 0.0045, 0.3448], ["Si", 0.5053, 0.7516, 0.3397], ["Ge", 0.745, 0.5009, 0.3418], ["Si", 0.1223, 0.125, 0.2991], ["Ge", 0.3778, 0.375, 0.2991], ["Si", 0.1223, 0.625, 0.2991], ["Ge", 0.3778, 0.875, 0.2991], ["Si", 0.6223, 0.125, 0.2991], ["Ge", 0.8778, 0.375, 0.2991], ["Si", 0.6223, 0.625, 0.2991], ["Ge", 0.8778, 0.875, 0.2991], ["Si", 0.0027, 0.0, 0.2564], ["Ge", 0.2472, 0.25, 0.2564], ["Si", 0.0027, 0.5, 0.2564], ["Ge", 0.2472, 0.75, 0.2564], ["Si", 0.5027, 0.0, 0.2564], ["Ge", 0.7472, 0.25, 0.2564], ["Si", 0.5027, 0.5, 0.2564], ["Ge", 0.7472, 0.75, 0.2564], ["Si", 0.1223, 0.375, 0.2137], ["Ge", 0.3778, 0.125, 0.2137], ["Si", 0.1223, 0.875, 0.2137], ["Ge", 0.3778, 0.625, 0.2137], ["Si", 0.6223, 0.375, 0.2137], ["Ge", 0.8778, 0.125, 0.2137], ["Si", 0.6223, 0.875, 0.2137], ["Ge", 0.8778, 0.625, 0.2137], ["Si", 0.0027, 0.25, 0.1709], ["Ge", 0.2472, 0.0, 0.1709], ["Si", 0.0027, 0.75, 0.1709], ["Ge", 0.2472, 0.5, 0.1709], ["Si", 0.5027, 0.25, 0.1709], ["Ge", 0.7472, 0.0, 0.1709], ["Si", 0.5027, 0.75, 0.1709], ["Ge", 0.7472, 0.5, 0.1709], ["Si", 0.1223, 0.125, 0.1282], ["Ge", 0.3778, 0.375, 0.1282], ["Si", 0.1223, 0.625, 0.1282], ["Ge", 0.3778, 0.875, 0.1282], ["Si", 0.6223, 0.125, 0.1282], ["Ge", 0.8778, 0.375, 0.1282], ["Si", 0.6223, 0.625, 0.1282], ["Ge", 0.8778, 0.875, 0.1282], ["Si", 0.0097, 0.9915, 0.0849], ["Ge", 0.238, 0.2488, 0.0833], ["Si", 0.9999, 0.5079, 0.0883], ["Ge", 0.2523, 0.7403, 0.083], ["Si", 0.5009, 0.0004, 0.0885], ["Ge", 0.7558, 0.2417, 0.0854], ["Si", 0.5078, 0.4973, 0.082], ["Ge", 0.7464, 0.7513, 0.0863], ["Si", 0.0915, 0.4013, 0.0355], ["Ge", 0.3687, 0.113, 0.0469], ["Si", 0.1297, 0.8694, 0.041], ["Ge", 0.3843, 0.6181, 0.0346], ["Si", 0.6311, 0.3619, 0.0422], ["Ge", 0.8869, 0.1131, 0.0416], ["Si", 0.6157, 0.8734, 0.0464], ["Ge", 0.8878, 0.6365, 0.0455], ["Si", 0.961, 0.2303, 0.9848], ["Ge", 0.2656, 0.9836, 0.9975], ["Si", 0.016, 0.7362, 0.9972], ["Ge", 0.2246, 0.5144, 0.9905], ["Si", 0.5045, 0.2241, 0.0071], ["Ge", 0.7228, 0.014, 0.0032], ["Si", 0.4953, 0.7762, 0.998], ["Ge", 0.7922, 0.4774, 0.007], ["Y", 0.0487, 0.216, 0.598], ["Y", 0.0851, 0.4426, 0.7664], ["O", 0.1372, 0.1174, 0.7197], ["O", 0.7678, 0.9631, 0.8211], ["Y", 0.1633, 0.0497, 0.9176], ["Y", 0.4862, 0.3409, 0.5075], ["O", 0.6154, 0.496, 0.5379], ["O", 0.0265, 0.8741, 0.6237], ["O", 0.4501, 0.1384, 0.8068], ["Y", 0.4165, 0.6672, 0.7602], ["O", 0.6648, 0.6299, 0.8699], ["O", 0.4337, 0.5093, 0.4699], ["O", 0.5149, 0.5326, 0.7967], ["O", 0.7504, 0.4799, 0.7004], ["O", 0.6827, 0.2649, 0.8056], ["O", 0.0708, 0.7535, 0.7206], ["Y", 0.4794, 0.5452, 0.8622], ["Y", 0.9446, 0.4563, 0.6641], ["Y", 0.7801, 0.3297, 0.7429], ["O", 0.2442, 0.5536, 0.5496], ["O", 0.164, 0.0769, 0.5623], ["O", 0.0497, 0.5334, 0.6075], ["O", 0.9242, 0.1406, 0.7712], ["Y", 0.1768, 0.6781, 0.9051], ["Y", 0.6214, 0.1005, 0.8397], ["O", 0.363, 0.8905, 0.438], ["Y", 0.1425, 0.9314, 0.741], ["Y", 0.5229, 0.9831, 0.9302], ["O", 0.2211, 0.2094, 0.886], ["O", 0.8038, 0.16, 0.7043], ["O", 0.5516, 0.1587, 0.9016], ["O", 0.657, 0.2314, 0.5595], ["O", 0.5389, 0.0148, 0.4674], ["Y", 0.4304, 0.9878, 0.7558], ["Y", 0.0502, 0.5022, 0.5408], ["O", 0.5857, 0.7573, 0.9592], ["O", 0.9675, 0.3735, 0.0068], ["O", 0.3815, 0.3657, 0.8453], ["O", 0.5485, 0.4209, 0.9073], ["O", 0.9513, 0.9647, 0.7077], ["O", 0.4204, 0.2864, 0.9741], ["Y", 0.5578, 0.4495, 0.6766], ["Y", 0.8945, 0.5569, 0.8414], ["Y", 0.5025, 0.2349, 0.6046], ["Y", 0.7554, 0.6985, 0.9269], ["O", 0.4853, 0.8243, 0.7975], ["O", 0.3586, 0.8569, 0.608], ["O", 0.883, 0.4144, 0.793], ["O", 0.1982, 0.7278, 0.4643], ["Al", 0.5715, 0.152, 0.7034], ["O", 0.7982, 0.763, 0.4742], ["O", 0.8608, 0.388, 0.4465], ["Al", 0.6887, 0.8918, 0.6112], ["Y", 0.6652, 0.7942, 0.8287], ["O", 0.7818, 0.5069, 0.954], ["O", 0.0684, 0.5564, 0.8744], ["Y", 0.8901, 0.2465, 0.8267], ["Y", 0.6246, 0.0815, 0.5223], ["O", 0.4448, 0.1524, 0.5373], ["O", 0.2328, 0.4753, 0.9379], ["O", 0.5777, 0.3022, 0.7247], ["Y", 0.9638, 0.8982, 0.8505], ["O", 0.8533, 0.293, 0.624], ["O", 0.801, 0.7689, 0.7533], ["O", 0.4019, 0.3462, 0.6544], ["O", 0.3172, 0.2601, 0.474], ["O", 0.3982, 0.8787, 0.9827], ["Y", 0.7258, 0.6853, 0.6967], ["Y", 0.9346, 0.705, 0.5996], ["O", 0.9738, 0.3284, 0.549], ["O", 0.5048, 0.7316, 0.5397], ["O", 0.3446, 0.6906, 0.8726], ["O", 0.9286, 0.7661, 0.9595], ["Y", 0.2519, 0.1996, 0.815], ["O", 0.2432, 0.5924, 0.7555], ["O", 0.0671, 0.7544, 0.5455], ["Al", 0.4507, 0.8635, 0.5641], ["O", 0.3402, 0.838, 0.7219], ["O", 0.9697, 0.0397, 0.8992], ["O", 0.6163, 0.0359, 0.7391], ["O", 0.1654, 0.3167, 0.6352], ["O", 0.414, 0.1182, 0.7031], ["O", 0.0771, 0.2148, 0.9569], ["O", 0.8683, 0.644, 0.6565], ["Y", 0.2841, 0.0784, 0.51], ["O", 0.3257, 0.8914, 0.5296], ["O", 0.8555, 0.7505, 0.8684], ["Y", 0.4888, 0.3349, 0.7868], ["Y", 0.7196, 0.3413, 0.9122], ["Y", 0.1778, 0.8883, 0.5816], ["Al", 0.8366, 0.0913, 0.9201], ["Y", 0.698, 0.6756, 0.5277], ["O", 0.0174, 0.5524, 0.4713], ["O", 0.3479, 0.9964, 0.9038], ["O", 0.256, 0.9901, 0.7977], ["O", 0.1483, 0.1115, 0.4457], ["O", 0.1461, 0.8626, 0.8808], ["O", 0.9959, 0.9466, 0.4686], ["O", 0.5951, 0.1154, 0.9894], ["O", 0.6265, 0.1674, 0.6522], ["Y", 0.8068, 0.989, 0.7533], ["Y", 0.3483, 0.8799, 0.8503], ["O", 0.8598, 0.5731, 0.549], ["O", 0.9754, 0.3185, 0.7177], ["O", 0.8898, 0.3863, 0.8807], ["O", 0.0001, 0.8796, 0.7864], ["O", 0.6614, 0.2492, 0.476], ["Y", 0.2628, 0.4909, 0.6187], ["Y", 0.4054, 0.2829, 0.9068], ["O", 0.7752, 0.1681, 0.8791], ["O", 0.5789, 0.9562, 0.5753], ["O", 0.7648, 0.7937, 0.577], ["O", 0.1294, 0.6536, 0.9785], ["Al", 0.9439, 0.9707, 0.654], ["Al", 0.978, 0.1558, 0.7142], ["Y", 0.3369, 0.6662, 0.51], ["O", 0.9795, 0.1244, 0.6533], ["O", 0.7967, 0.9999, 0.6308], ["Al", 0.5283, 0.4969, 0.584], ["O", 0.284, 0.3161, 0.7605], ["O", 0.2609, 0.6421, 0.6642], ["O", 0.4588, 0.5872, 0.62], ["O", 0.7494, 0.9839, 0.9488], ["Al", 0.1726, 0.6378, 0.7087], ["O", 0.5292, 0.6299, 0.7062], ["O", 0.8404, 0.2212, 0.9563], ["Y", 0.2661, 0.2516, 0.6958], ["Y", 0.7811, 0.3795, 0.5675], ["Y", 0.0046, 0.7582, 0.4849], ["O", 0.0896, 0.5071, 0.7024], ["Al", 0.7915, 0.1614, 0.6496], ["O", 0.626, 0.812, 0.6527], ["Al", 0.9616, 0.7444, 0.76], ["Y", 0.0925, 0.3684, 0.8922], ["O", 0.6278, 0.4124, 0.615], ["O", 0.086, 0.3106, 0.8267], ["Y", 0.4254, 0.7524, 0.6604], ["O", 0.9935, 0.6187, 0.7892], ["O", 0.4213, 0.3872, 0.5683], ["O", 0.5649, 0.9089, 0.8713], ["O", 0.6219, 0.6273, 0.4451]]}, "definitions": "The barrier for holes is the channel's valence edge less the insulator's, and that for electrons is the insulator's conduction edge less the channel's. By our own rule, the glass's valence edge passes over one filled level for every 20 anions, which in oxides usually puts it 0.2 to 0.7 eV under the highest, and with nitrogen can put it further. Its conduction edge passes over up to as many empty levels that are spread over fewer than ten atoms.", "run_times": ["r²SCAN and HSE06 on the channel's crystal in our DFT code (8 atoms): 40 s on 16 vCPUs (AMD EPYC).", "melt, quench and vibrations of the glass with PET-MAD, 6 runs (100 atoms): 1,628 to 1,835 s each on 4 vCPUs (AMD EPYC, Intel Xeon).", "r²SCAN relaxation of the glass in our DFT code, 6 runs (100 atoms): 88 to 340 s each on 16 vCPUs (AMD EPYC, Intel Xeon).", "levels of the glass in our DFT code, once with HSE06 and twice with dielectric-dependent PBE0, 6 runs (100 atoms): 212 to 380 s each on 16 vCPUs (AMD EPYC, Intel Xeon).", "melt and quench of the insulator on the channel with PET-MAD, 10 runs (229 atoms): 735 to 2,636 s each on 16 vCPUs (AMD EPYC, Intel Xeon).", "r²SCAN relaxation of the stack in our DFT code, 10 runs (229 atoms): 164 to 574 s each on 16 vCPUs (AMD EPYC, Intel Xeon)."]}